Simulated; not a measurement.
{"formula": "Co2As2O7", "space_group": "P-1", "property": "electric field gradients and quadrupole couplings", "method": {"name": "r²SCAN+U (U = 2.3 eV on Co)", "program": "dft", "known_error": "In our tests on 74 crystals, none a known magnet or with a U, 83 quadrupole couplings lay typically 10% from the measured ones, but small ones can be far off, and in four salts with nearly degenerate d orbitals Fe's Mössbauer splittings were mostly 1.6 to 3 times too large."}, "notes": ["The gradients are for atoms at rest. Vzz is the tensor's principal value of largest size. A coupling is the size of eQVzz/h, for the isotope's tabulated quadrupole moment Q (Stone, IAEA, INDC(NDS)-0833, 2021). A site's number counts its element's sites in the structure's order.", "The gradients are those of the magnetic state, whose order, uneven filling of the orbitals or slight distortion can give a site a gradient or an asymmetry that the structure's symmetry forbids. Where it makes a site's atoms differ, the largest is given. An NQR line leaves out the hyperfine field of that order, which would split it.", "The remaining notes are on the crystal's structure and ground state.", "In our tests on oxides, the gap in r²SCAN with a U missed measured ones by 0.5 eV on average, and was about as often too wide as too narrow.", "r²SCAN+U can choose the wrong magnetic order, or give one to a crystal that really has none."], "caution": "Some of these results are doubtful; see the notes after them.", "structure": {"cell": {"a": 5.338, "b": 7.686, "c": 16.084, "alpha": 82.45, "beta": 88.45, "gamma": 85.25}, "sites": [["Co", "2i", 0.0933, 0.7395, 0.2391], ["Co", "2i", 0.1184, 0.818, 0.563], ["Co", "2i", 0.2734, 0.392, 0.039], ["Co", "2i", 0.3463, 0.4011, 0.3668], ["Co", "2i", 0.4952, 0.0322, 0.1621], ["As", "2i", 0.0135, 0.7341, 0.775], ["As", "2i", 0.1965, 0.3776, 0.5761], ["As", "2i", 0.2084, 0.8214, 0.0268], ["As", "2i", 0.3781, 0.3887, 0.8285], ["As", "2i", 0.3782, 0.965, 0.3687], ["O", "1a", 0, 0, 0], ["O", "2i", 0.0593, 0.6267, 0.3611], ["O", "2i", 0.0522, 0.643, 0.0239], ["O", "2i", 0.0841, 0.2565, 0.3248], ["O", "2i", 0.0955, 0.5054, 0.7933], ["O", "2i", 0.153, 0.3288, 0.4797], ["O", "2i", 0.1434, 0.9413, 0.4398], ["O", "2i", 0.2145, 0.2459, 0.1519], ["O", "2i", 0.2658, 0.8384, 0.781], ["O", "2i", 0.248, 0.1947, 0.8256], ["O", "2i", 0.2816, 0.8387, 0.1266], ["O", "2i", 0.2756, 0.9536, 0.2711], ["O", "2i", 0.3374, 0.5668, 0.5738], ["O", "2i", 0.4037, 0.5567, 0.2457], ["O", "2i", 0.4114, 0.223, 0.6271], ["O", "2i", 0.4374, 0.4595, 0.9202], ["O", "2i", 0.4537, 0.8697, 0.6132], ["O", "2i", 0.4539, 0.8364, 0.9604]], "relaxed_in": "r²SCAN+U (U = 2.3 eV on Co)", "starting_structure": "a measured one from the Crystallography Open Database"}, "values": {"sites": {"Co1": {"Vzz_1e21_V_per_m2": -7.53, "asymmetry": 0.22, "isotope": "59Co", "quadrupole_coupling_size_MHz": 76.5, "highest_NQR_line_MHz": 16.3}, "Co2": {"Vzz_1e21_V_per_m2": 8.41, "asymmetry": 0.57, "isotope": "59Co", "quadrupole_coupling_size_MHz": 85.4, "highest_NQR_line_MHz": 17.7}, "Co3": {"Vzz_1e21_V_per_m2": 8.12, "asymmetry": 0.62, "isotope": "59Co", "quadrupole_coupling_size_MHz": 82.4, "highest_NQR_line_MHz": 16.9}, "Co4": {"Vzz_1e21_V_per_m2": 9.27, "asymmetry": 0.69, "isotope": "59Co", "quadrupole_coupling_size_MHz": 94.2, "highest_NQR_line_MHz": 19.2}, "Co5": {"Vzz_1e21_V_per_m2": 8.82, "asymmetry": 0.45, "isotope": "59Co", "quadrupole_coupling_size_MHz": 89.6, "highest_NQR_line_MHz": 18.8}, "As1": {"Vzz_1e21_V_per_m2": 14.4, "asymmetry": 0.29, "Vzz_axis": "towards a neighbouring O", "isotope": "75As", "quadrupole_coupling_size_MHz": 108, "highest_NQR_line_MHz": 54.8}, "As2": {"Vzz_1e21_V_per_m2": 12.3, "asymmetry": 0.2, "Vzz_axis": "towards a neighbouring O", "isotope": "75As", "quadrupole_coupling_size_MHz": 92.4, "highest_NQR_line_MHz": 46.5}, "As3": {"Vzz_1e21_V_per_m2": 15.0, "asymmetry": 0.17, "Vzz_axis": "towards a neighbouring O", "isotope": "75As", "quadrupole_coupling_size_MHz": 113, "highest_NQR_line_MHz": 56.8}, "As4": {"Vzz_1e21_V_per_m2": 14.8, "asymmetry": 0.13, "Vzz_axis": "towards a neighbouring O", "isotope": "75As", "quadrupole_coupling_size_MHz": 111, "highest_NQR_line_MHz": 55.7}, "As5": {"Vzz_1e21_V_per_m2": 16.2, "asymmetry": 0.17, "Vzz_axis": "at 75° to its shortest bond (to O)", "isotope": "75As", "quadrupole_coupling_size_MHz": 122, "highest_NQR_line_MHz": 61.3}, "O1": {"Vzz_1e21_V_per_m2": 18.7, "asymmetry": 0.03, "isotope": "17O", "quadrupole_coupling_size_MHz": 11.6, "highest_NQR_line_MHz": 3.47}, "O2": {"Vzz_1e21_V_per_m2": 14.0, "asymmetry": 0.47, "isotope": "17O", "quadrupole_coupling_size_MHz": 8.66, "highest_NQR_line_MHz": 2.5}, "O3": {"Vzz_1e21_V_per_m2": 13.3, "asymmetry": 0.53, "isotope": "17O", "quadrupole_coupling_size_MHz": 8.24, "highest_NQR_line_MHz": 2.36}, "O4": {"Vzz_1e21_V_per_m2": 13.3, "asymmetry": 0.47, "isotope": "17O", "quadrupole_coupling_size_MHz": 8.21, "highest_NQR_line_MHz": 2.37}, "O5": {"Vzz_1e21_V_per_m2": 12.9, "asymmetry": 0.85, "isotope": "17O", "quadrupole_coupling_size_MHz": 7.96, "highest_NQR_line_MHz": 2.16}, "O6": {"Vzz_1e21_V_per_m2": 13.8, "asymmetry": 0.27, "isotope": "17O", "quadrupole_coupling_size_MHz": 8.57, "highest_NQR_line_MHz": 2.53}, "O7": {"Vzz_1e21_V_per_m2": 13.7, "asymmetry": 0.58, "isotope": "17O", "quadrupole_coupling_size_MHz": 8.51, "highest_NQR_line_MHz": 2.41}, "O8": {"Vzz_1e21_V_per_m2": 13.7, "asymmetry": 0.42, "isotope": "17O", "quadrupole_coupling_size_MHz": 8.49, "highest_NQR_line_MHz": 2.47}, "O9": {"Vzz_1e21_V_per_m2": 15.0, "asymmetry": 0.1, "isotope": "17O", "quadrupole_coupling_size_MHz": 9.29, "highest_NQR_line_MHz": 2.78}, "O10": {"Vzz_1e21_V_per_m2": 13.8, "asymmetry": 0.41, "isotope": "17O", "quadrupole_coupling_size_MHz": 8.52, "highest_NQR_line_MHz": 2.48}, "O11": {"Vzz_1e21_V_per_m2": 12.6, "asymmetry": 0.22, "isotope": "17O", "quadrupole_coupling_size_MHz": 7.79, "highest_NQR_line_MHz": 2.32}, "O12": {"Vzz_1e21_V_per_m2": 13.9, "asymmetry": 0.42, "isotope": "17O", "quadrupole_coupling_size_MHz": 8.59, "highest_NQR_line_MHz": 2.49}, "O13": {"Vzz_1e21_V_per_m2": 13.1, "asymmetry": 0.44, "isotope": "17O", "quadrupole_coupling_size_MHz": 8.1, "highest_NQR_line_MHz": 2.35}, "O14": {"Vzz_1e21_V_per_m2": 14.0, "asymmetry": 0.47, "isotope": "17O", "quadrupole_coupling_size_MHz": 8.67, "highest_NQR_line_MHz": 2.5}, "O15": {"Vzz_1e21_V_per_m2": 16.9, "asymmetry": 0.19, "isotope": "17O", "quadrupole_coupling_size_MHz": 10.5, "highest_NQR_line_MHz": 3.12}, "O16": {"Vzz_1e21_V_per_m2": 14.6, "asymmetry": 0.31, "isotope": "17O", "quadrupole_coupling_size_MHz": 9.05, "highest_NQR_line_MHz": 2.66}, "O17": {"Vzz_1e21_V_per_m2": 14.7, "asymmetry": 0.46, "isotope": "17O", "quadrupole_coupling_size_MHz": 9.12, "highest_NQR_line_MHz": 2.63}, "O18": {"Vzz_1e21_V_per_m2": 14.2, "asymmetry": 0.42, "isotope": "17O", "quadrupole_coupling_size_MHz": 8.8, "highest_NQR_line_MHz": 2.56}}}, "ground_state": {"method": "r²SCAN+U", "program": "dft", "energy_above_hull_meV_per_atom": 14, "magnetic_order": "antiferromagnetic", "kind_of_order_is_decided_in_this_method": false}, "notes_on_the_results": {"notes": ["By Löwdin's projections, As3's p orbital along the axis of Vzz holds 0.64 electrons, and the two across it 0.66 each on average; As4's p orbital along the axis of Vzz holds 0.66 electrons, and the two across it 0.66 each on average; As5's p orbital along the axis of Vzz holds 0.64 electrons, and the two across it 0.66 each on average. These counts move charge from anions to cations, so they compare only between sites with like neighbours, and to about 0.03 electron. In our tests an imbalance of under 0.2 electron followed the gradient poorly.", "Where the asymmetry is near 1, Vzz's sign and axis say little.", "The remaining notes are on the crystal's structure and ground state.", "The magnetic order is undecided, since the lowest states are too close to rank with confidence.", "The electrons with a U may settle in several states, and the search for others didn't end, so a lower one may have been missed."]}, "run_times": {"this_property": ["r²SCAN+U single point with electric field gradients (110 atoms, 36 k-points, spin-polarised): 12 min on 32 vCPUs (AMD EPYC).", "r²SCAN+U single point (110 atoms, 36 k-points, spin-polarised): 13 min on 32 vCPUs (AMD EPYC).", "Together these used 13 vCPU-hours."]}}